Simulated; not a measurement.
{"defect": "C in place of O", "place": "2.1 Å from the electrode's outer plane at interface 1", "stack": "amorphous HfO₂ and amorphous SiO₂ between TiN(001) electrodes with 1.7 more O per nm²", "series": ["C in place of O, in a stack of amorphous HfO₂ and amorphous SiO₂ between TiN(001) electrodes with 1.7 more O per nm², by its depth", "Impurities in place of O at interface 1, in a stack of amorphous HfO₂ and amorphous SiO₂ between TiN(001) electrodes with 1.7 more O per nm², by the element"], "model": "The clean cell has 311 atoms and an area of 116 Å², with sides of 10.8 and 10.8 Å. It repeats the electrode and the oxide with no vacuum, so it's a shorted capacitor with two interfaces, whose outer planes of metal are 23.0 Å apart. The amorphous HfO₂ lies at interface 1 and reaches 12.2 Å from it, and the amorphous SiO₂ at interface 2. The electrode is 5 atomic planes of rock-salt TiN(001). It has r²SCAN's lattice. The oxide has 2 O atoms beyond its formula for each interface. So thin a glass lies partly in layers along the electrodes. The clean stack has fields of its own, which a charged defect feels: its bands fall towards the boundary between the oxides from both sides, by about 1.2 eV through the SiO₂. The learned potential PET-MAD melted the oxide and cooled it over 19 ps to its bulk's density, with springs that kept the electrode whole, the silica fully bonded and the layers from mixing. r²SCAN took the lowest of 3 such stacks, tried 56 local disturbances on it (none of the last round lowered it by over 0.06 eV), and relaxed its atoms and period. It is one model, and a real interface has many structures. A barrier comes from a straight line through the oxide's inner potentials, extended towards the metal, though in a glass they can bend. ", "method": "Plane-wave PAW DFT, with waves that fade out about a cutoff of 510 eV and end at 561, a shifted 2×2×1 k-mesh and 0.2 eV of Gaussian smearing, extrapolated to none. The meta-GGA r²SCAN relaxed all the atoms. The screened hybrid HSE06, the meta-GGA LAK and the GGA PBEsol are single points on its structures. Each functional's last run had a search for lower electronic states, and a free spin unless a note says otherwise. A hybrid gives the oxide the widest gap of these, and is the least suited to the metal. The learned potential PET-MAD relaxed 14 starts at this site. r²SCAN relaxed 2 of the resulting forms. Before r²SCAN's lowest form was chosen, another learned potential relaxed 64 distortions of the best so far, and r²SCAN relaxed 1 of the new forms that it gave. The lattice is the clean stack's. Every formation energy includes r²SCAN's step to a 4×4×1 mesh, which is −0.02 eV. The oxide's band edges are its bulk's in the same functional, lined up by the potential at its inner atoms. A glass's lie in the tails of its bands. The cell is neutral, so any charge on the defect comes from the electrodes, whose Fermi level sets it. Every value is for this cell's 8.6 × 10¹³ defects per cm², with no correction to a lone defect. Inside the oxide that density favours smaller charges, lowers a positive defect's levels and raises a negative one's. No value has vibrations or temperature.", "known_errors": "Against 10 measured barriers for electrons, in stacks with stoichiometric interfaces, HSE06 was 1.34 eV off on average (42% of their size), mostly too low. That failed our check, as it did no better between like cases than predicting no change. Against 8 measured barriers for electrons, in stacks with oxidised interfaces, HSE06 was 0.80 eV off on average (25% of their size), mostly too low. That failed our check, as it did no better between like cases than predicting no change. A defect's shift of the barrier had the measured sign in 9 of 9 cases in HSE06, as a median over sites, though 7 of those medians were under 0.1 eV. No formation energy or size of a shift was checked. Where this model's barriers differ from a real gate's, a defect inside the oxide can take another charge there, and its energy differs by about its charge times that. In r²SCAN, doubling the cell's area (at one k-point) lowered the formation energies of charged defects inside the oxide by 0.07 to 0.21 eV in HfO₂ (four cases, averaging 3.5% of their mean size) and by 0.4 to 0.5 eV in SiO₂ (three, 23%). It moved two in amorphous Al₂O₃ by −0.1 and +0.7 eV, the second of which had rebuilt the small cell's glass, and two at an interface by up to 0.06 eV. A harder search, from other random starts, agreed within 0.02 eV in 22 of 23 sampled cases, and lowered one O vacancy in a glass by 1.4 eV (23%). Both used only PET-MAD. Further starts from another learned potential lowered 5 of 50 cases by over 0.1 eV, by a median of 0.4 eV (19%) and up to 4.8, and the method says whether this case had those. No search annealed, so a lower form can still be missed, above all in a glass.", "notes": ["In r²SCAN the bonding also changed over 5 Å from the defect (Hf200–O202, O192–Hf204 and O203–Hf227), which is particular to this model, and the bands' shifts include that dipole."], "conventions": "A formation energy exchanges atoms with graphite and O₂ molecules. A solid element has its r²SCAN structure and no spin. Edges and peaks count from the Fermi level, and the near atoms' places from the defect, with z rising through the oxide from interface 1 to 2. The barrier runs from the Fermi level to the oxide's conduction edge. The bands' shift fades towards a far electrode because the two are shorted. The barrier's shift follows that of the bands back to the nearer interface, and a positive one raises the electrode's effective work function. A peak is one in the density of Kohn–Sham states on the oxide's atoms near the defect, between −5 and +2.8 eV, and isn't a charge transition level. An orbital of both spins that lay wholly on those atoms would count as two states.", "the_site_in_the_clean_stack_in_r²SCAN": [{"atom": "O181", "bonds_angstrom": ["Hf 1.95", "Ti 2.08", "Hf 2.09"], "bader_charge": -1.32}], "formation_energy_eV": {"HSE06": 6.97, "LAK": 7.11, "r²SCAN": 7.07, "PBEsol": 7.22}, "shift_of_that_barrier_eV": {"HSE06": 0.0, "LAK": 0.0, "r²SCAN": 0.0, "PBEsol": -0.01}, "agreement_of_the_functionals": {"formation_energy": "the same sign in all, with a spread of 0.25 eV, or 4% of its mean size", "shift_of_the_barrier": "within 0.02 eV of zero in all, with a spread of 0.01 eV"}, "relaxed_structure": {"r²SCAN": {"bonds_angstrom": {"C312": {"Ti110": 1.87, "Hf132": 2.0, "Hf174": 2.08}}, "new_bonds_between_host_atoms_angstrom": {"Hf200–O202": 2.53}, "broken_bonds_angstrom": {"N111–Hf199": 2.93, "Hf133–O141": 3.1, "Hf149–O198": 2.85, "O183–Hf200": 3.07, "O192–Hf204": 2.95, "O203–Hf227": 3.16}, "largest_move_of_a_host_atom_angstrom": {"within 5 Å": 0.37, "beyond": 0.35}, "near_atoms_angstrom": {"C312": [0.0, 0.0, 0.0], "Ti110": [0.09, 0.14, -1.86], "Hf132": [1.27, -0.19, 1.53], "Hf174": [-2.03, -0.39, 0.24], "O309": [-2.22, 1.78, 0.03], "O180": [0.2, 1.81, 2.19], "N108": [-2.03, -0.27, -2.02], "N107": [0.47, -1.95, -2.15], "O232": [2.6, -1.41, 0.06], "O214": [-1.73, -2.45, -0.06], "N105": [2.14, 0.58, -2.16], "N120": [-0.35, 2.23, -2.15], "O162": [-2.12, -0.46, 2.34], "O160": [1.31, -2.2, 2.16], "O219": [1.92, 2.76, -0.08], "Hf195": [-1.35, 2.96, 1.45], "Ti118": [-1.63, -2.4, -2.09]}}}, "other_minima_without_the_electronic_search": {"r²SCAN": [{"eV_higher": 1.27, "bonded_to": "two Hf, one O and one Ti"}]}, "electrons": {"HSE06": {"oxide_edges_nearest_the_defect_in_the_clean_stack_eV": {"valence": -4.18}, "those_edges_as_the_layer_of_defects_shifts_them_eV": {"valence": -4.09, "conduction": 1.46}, "peaks_that_it_adds_in_that_gap": [{"eV": -2.83, "state": "filled", "states_on_the_near_atoms": 1.2, "mostly_on": ["C312", "Hf132"]}, {"eV": -2.36, "state": "filled", "states_on_the_near_atoms": 1.4, "mostly_on": ["C312"]}, {"eV": -1.53, "state": "filled", "states_on_the_near_atoms": 1.3, "mostly_on": ["C312"]}], "bader_electrons_gained_by_the_electrode": -0.62, "bader_charges": {"C312": -1.68, "Ti110": 1.93, "Hf132": 2.52, "Hf174": 2.57}, "their_changes_from_the_clean_stack": {"Ti110": -0.08, "Hf132": -0.22, "Hf174": -0.13}, "spin_on_the_near_atoms_muB": 0.0, "shift_of_the_oxide's_bands_eV_by_distance_from_that_interface": {"5 Å": 0.1, "8 Å": 0.01, "11 Å": -0.06, "15 Å": -0.05, "19 Å": -0.03}}, "LAK": {"oxide_edges_nearest_the_defect_in_the_clean_stack_eV": {"valence": -3.49}, "those_edges_as_the_layer_of_defects_shifts_them_eV": {"valence": -3.4, "conduction": 1.19}, "peaks_that_it_adds_in_that_gap": [{"eV": -2.4, "state": "filled", "states_on_the_near_atoms": 1.3, "mostly_on": ["C312", "Hf132"]}, {"eV": -1.95, "state": "filled", "states_on_the_near_atoms": 1.4, "mostly_on": ["C312"]}, {"eV": -1.19, "state": "filled", "states_on_the_near_atoms": 1.3, "mostly_on": ["C312"]}], "bader_electrons_gained_by_the_electrode": -0.62, "bader_charges": {"C312": -1.71, "Ti110": 1.95, "Hf132": 2.52, "Hf174": 2.6}, "their_changes_from_the_clean_stack": {"Ti110": -0.06, "Hf132": -0.21, "Hf174": -0.12}, "spin_on_the_near_atoms_muB": 0.0, "shift_of_the_oxide's_bands_eV_by_distance_from_that_interface": {"5 Å": 0.11, "8 Å": 0.01, "11 Å": -0.05, "15 Å": -0.04, "19 Å": -0.02}}, "r²SCAN": {"oxide_edges_nearest_the_defect_in_the_clean_stack_eV": {"valence": -3.34}, "those_edges_as_the_layer_of_defects_shifts_them_eV": {"valence": -3.26, "conduction": 1.19}, "peaks_that_it_adds_in_that_gap": [{"eV": -2.29, "state": "filled", "states_on_the_near_atoms": 1.3, "mostly_on": ["C312", "Hf132"]}, {"eV": -1.84, "state": "filled", "states_on_the_near_atoms": 1.4, "mostly_on": ["C312"]}, {"eV": -1.14, "state": "filled", "states_on_the_near_atoms": 1.3, "mostly_on": ["C312"]}], "bader_electrons_gained_by_the_electrode": -0.6, "bader_charges": {"C312": -1.63, "Ti110": 1.88, "Hf132": 2.47, "Hf174": 2.53}, "their_changes_from_the_clean_stack": {"Ti110": -0.07, "Hf132": -0.22, "Hf174": -0.12}, "spin_on_the_near_atoms_muB": 0.0, "shift_of_the_oxide's_bands_eV_by_distance_from_that_interface": {"5 Å": 0.1, "8 Å": 0.01, "11 Å": -0.05, "15 Å": -0.04, "19 Å": -0.02}}, "PBEsol": {"oxide_edges_nearest_the_defect_in_the_clean_stack_eV": {"valence": -2.91}, "those_edges_as_the_layer_of_defects_shifts_them_eV": {"valence": -2.84, "conduction": 1.05}, "peaks_that_it_adds_in_that_gap": [{"eV": -2.03, "state": "filled", "states_on_the_near_atoms": 1.2, "mostly_on": ["C312", "Hf132"]}, {"eV": -1.58, "state": "filled", "states_on_the_near_atoms": 1.5, "mostly_on": ["C312"]}, {"state": "filled", "states_on_the_near_atoms": 1.2, "mostly_on": ["C312"]}], "bader_electrons_gained_by_the_electrode": -0.54, "bader_charges": {"C312": -1.52, "Ti110": 1.77, "Hf132": 2.36, "Hf174": 2.41}, "their_changes_from_the_clean_stack": {"Ti110": -0.07, "Hf132": -0.22, "Hf174": -0.13}, "spin_on_the_near_atoms_muB": 0.0, "shift_of_the_oxide's_bands_eV_by_distance_from_that_interface": {"5 Å": 0.08, "8 Å": 0.0, "11 Å": -0.06, "15 Å": -0.04, "19 Å": -0.02}}}, "run_times": ["search of the defect's forms with the learned potential PET-MAD (311 atoms): 284 s on 16 vCPUs (AMD EPYC).", "relaxation with r²SCAN, 5 runs (311 atoms): 142 to 1,043 s each on 16 vCPUs (AMD EPYC, Intel Xeon).", "single point with r²SCAN, 4 runs (311 atoms): 472 to 984 s each on 32 vCPUs (AMD EPYC, Intel Xeon).", "relaxations with a learned potential, and not DFT (311 atoms): 16 s on one shared H100.", "single point with HSE06 (311 atoms): 339 s on one H100.", "single point with HSE06 (311 atoms): 331 s on one H200.", "single point with LAK, 2 runs (311 atoms): 738 to 1,172 s each on 32 vCPUs (AMD EPYC).", "single point with PBEsol, 2 runs (311 atoms): 500 to 645 s each on 32 vCPUs (AMD EPYC)."]}